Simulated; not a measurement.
{"formula": "LaNi4Zn", "space_group": "F-43m", "property": "optical response and colour of a metal", "method": {"name": "r²SCAN", "program": "dft", "known_error": "In our tests on 21 metals, its reflectance near 633 nm missed the measured one by 4 percentage points in the median, but by 19 to 28 in copper, TiN and AuAl₂, and in an earlier test by 38 in VN."}, "notes": ["The spectrum is that of independent particles, without local fields or spin–orbit coupling. The free electrons' damping isn't calculated, but taken as 0.1 eV. The transitions between bands are smeared by 0.1 eV, and their lifetimes, which would smooth peaks and dips, are left out.", "A reflectance is a flat surface's at normal incidence, and the colour is that of its mirror reflection in daylight. They and ε are means over polarisations. The film is free-standing and has that mean ε, and the sunlight is AM1.5G. The sphere is far smaller than the wavelength, and a value for a range is a mean over photon energy.", "These are the figures of the magnetic order that is given, and can change much with that order. The plasma energy and colour can be far off if the moments are false. r²SCAN misplaces the f levels of La, so the transitions from or to them are unreliable.", "The lowest plasmon is taken as the first energy at which ε₁ rises through zero with an ε₂ under 2, or under 5 if that zero is sharp. The strongest peak of energy loss can lie far higher. Over 8 eV ε₁ often grazes zero, so the plasmon can be many eV wide, and another zero could have counted. Its energy hasn't been tested against measurement."], "caution": "The crystal's structure or ground state is in some doubt; see the notes after the results.", "values": {"unscreened_plasma_energy_of_free_electrons_eV": 2.96, "lowest_plasmon_eV": 12.62, "interband_onset_eV": null, "reflectance_percent": {"450 nm": 45, "550 nm": 59, "633 nm": 63, "650 nm": 63}, "permittivity_at_633_nm": {"ε1": -7.6, "ε2": 23}, "interband_ε2": {"0.5 eV": 55, "0.75 eV": 49, "1 eV": 55, "1.25 eV": 36, "1.5 eV": 32, "2 eV": 22, "3 eV": 11, "5 eV": 11}, "plasmonic_quality_−ε1/ε2_at_633_nm": 0.33, "colour_CIELAB": {"L*": 81, "a*": -1, "b*": 13, "C*": 13}, "sunlight_absorbed_by_an_opaque_piece_percent": 40, "daylight_through_a_10_nm_film_percent": 25, "absorption_of_a_small_sphere_in_water_um2_per_um3": {"400 to 700 nm": 18, "700 to 1350 nm": 3.9}, "mean_interband_ε2_from_800_to_2500_nm": 45}, "structure": {"cell": {"a": 7}, "sites": [["La", "4a", 0, 0, 0], ["Ni", "16e", 0.623, 0.623, 0.623], ["Zn", "4c", 0.25, 0.25, 0.25]], "relaxed_in": "r²SCAN", "starting_structure": "a calculated one from the Alexandria database"}, "ground_state": {"method": "r²SCAN", "program": "dft", "energy_above_hull_meV_per_atom": 71, "magnetic_order": "ferromagnetic", "kind_of_order_is_decided_in_this_method": false}, "notes_on_the_results": {"notes": ["The mean ε₁ first rises through zero at 0.39 eV, but with an ε₂ of 73 that is too damped to count as a plasmon. The lowest zero that is sharp, or has little loss, is the plasmon at 12.62 eV.", "The mean ε₂ of the transitions between bands is already over 1 at 0.3 eV, the lowest energy that is looked at, so no onset is given. A clear window, in which it stays under 1 just above the plasmon, is looked for only where the plasmon lies under 5 eV.", "The absorption of a small sphere of it in water has no strong, clear peak between 0.5 and 5 eV, but rises to 45 μm² per μm³ by 5 eV. The sphere's plasmon needs ε₁ near −3.5 and a small ε₂.", "The remaining notes are on the crystal's structure and ground state.", "The crystal lies 71 meV per atom above another structure of this formula, one built by analogy with a form of LaNi₄Al, in space group Cmmm.", "The magnetic order is undecided, since the lowest states are too close to rank with confidence. DFT often gives a metal weak moments that the real one lacks, so this one's may not be real."]}, "run_times": {"this_property": ["r²SCAN single point with independent-particle optics (6 atoms, 1,024 k-points, 108 bands, k·p interpolation between the k-points, spin-polarised): 3.8 min on 4 vCPUs (Intel Xeon)."]}}